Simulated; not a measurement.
{"formula": "TmCoGe2", "space_group": "Cmcm", "property": "Bader charges", "method": {"name": "r²SCAN, with Bader's analysis of the density", "program": "our DFT code", "known_error": "In our tests on ten compounds of lanthanides with 4f in the core, our DFT code's charge on the lanthanide was 0.03 to 0.08 e higher than VASP's, and no other element's differed by more."}, "notes": ["Sites are numbered by element in the order of the structure's list, and are given only where an element's atoms differ by 0.05 e or more.", "A Bader charge is not an oxidation state: in a salt it's usually smaller, and in an alloy it also counts how the atoms share the space.", "Our own script averages the atoms' charges, and gives any maximum of the density on a bond between two like atoms of a non-metal or metalloid to those atoms.", "Electrons between the atoms, as in an electride, count as an atom's unless the density has a maximum there.", "The remaining notes are on the crystal's structure and ground state.", "A real form can lie above another if it is made at high pressure or temperature. DFT can also misrank two forms, as r²SCAN puts rutile above anatase, and hcp Co above bcc.", "Tm is calculated as trivalent, with its 4f electrons held in the core, so their moment and levels are left out. Its PAW file is pslibrary's, regenerated with an added f projector that was set by agreement with VASP.", "r²SCAN puts the magnetic metals Cr, Fe and Co too low in energy beside many of their compounds, so one that has been made can seem unstable, most of all where that element is among its competing phases."], "values": {"mean_charges_e": {"Tm": 1.66, "Co": -0.6, "Ge": -0.53}, "charges_of_unlike_sites_e": {"Ge1": -0.79, "Ge2": -0.27}, "mean_basin_volumes_Å3": {"Tm": 15.6, "Co": 14.0, "Ge": 19.3}}, "structure": {"cell": {"a": 4.06, "b": 16.468, "c": 4.076}, "sites": [["Tm", "4c", 0, 0.111, 0.25], ["Co", "4c", 0, 0.3206, 0.25], ["Ge", "4c", 0, 0.4557, 0.25], ["Ge", "4c", 0, 0.7493, 0.25]], "relaxed_in": "r²SCAN", "starting_structure": "a calculated one from the Materials Project"}, "ground_state": {"method": "r²SCAN", "program": "our DFT code", "energy_above_hull_meV_per_atom": 34, "magnetic_order_without_4f_moments": "none"}, "notes_on_the_results": {"notes": ["The remaining notes are on the crystal's structure and ground state.", "Another structure of this formula, one from Alexandria in space group Immm, lies 25 meV per atom below the crystal."]}, "run_times": {"this_property": ["Our DFT code, r²SCAN single point with Bader charges (8 atoms, 630 k-points): 48 s on 4 vCPUs (AMD EPYC)."]}}